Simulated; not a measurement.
{"formula": "CH3Cl3Te", "space_group": "P2_1/c", "property": "phonon spectrum", "method": {"name": "harmonic phonons by finite displacements in r²SCAN+rVV10", "program": "Our DFT code for the forces and phonopy 4.13 for the interpolation, with our own scripts for the force constants and sums", "known_error": "In our tests of r²SCAN, 11 of 136 crystals with a measured structure had an imaginary mode, and in 7 crystals whose lowest mode was at 20i to 73i cm⁻¹, VASP's lay within 9 cm⁻¹ of it."}, "notes": ["The force constants are from frozen waves at 8 distinct wavevectors, on a superlattice that is at least 12 Å across. One further wave was calculated apart, and the interpolation doesn't use it.", "The LO–TO splitting is from Born charges and ε∞ found by perturbation theory in our DFT code with r²SCAN.", "Wavevectors q are in the reciprocal axes of the conventional cell.", "The values leave out spin–orbit coupling.", "The remaining notes are on the crystal's structure and ground state.", "The gap in r²SCAN+rVV10 is typically 20 to 30% too narrow, by our tests."], "caution": "Some of these results are doubtful; see the notes after them.", "structure": {"cell": {"a": 10.332, "b": 6.287, "c": 10.613, "beta": 121.32}, "sites": [["C", "4e", 0.2196, 0.0409, 0.0411], ["H", "4e", 0.1731, 0.582, 0.4567], ["H", "4e", 0.132, 0.1426, 0.0363], ["H", "4e", 0.3061, 0.1335, 0.037], ["Te", "4e", 0.3254, 0.6186, 0.7473], ["Cl", "4e", 0.1569, 0.0359, 0.3119], ["Cl", "4e", 0.1596, 0.5835, 0.1445], ["Cl", "4e", 0.4964, 0.2467, 0.3648]], "relaxed_in": "r²SCAN+rVV10", "starting_structure": "a measured one from the Crystallography Open Database"}, "values": {"has_imaginary_modes": null, "highest_frequency_cm-1": 3182, "optical_frequencies_at_gamma_cm-1": [28, 36, 39, 40, 41, 42, 61, 61, 62, 68, 69, 70, 76, 76, 79, 81, 90, 91, 94, 96, 96, 99, 105, 114, 118, 124, 132, 134, 135, 139, 140, 153, 154, 156, 160, 169, 170, 170, 176, 186, 188, 210, 210, 212, 214, 233, 233, 235, 238, 306, 306, 309, 324, 327, 329, 340, 346, 540, 540, 540, 540, 855, 856, 856, 859, 863, 864, 864, 866, 1241, 1241, 1242, 1244, 1413, 1415, 1416, 1417, 1419, 1422, 1426, 1427, 3052, 3052, 3052, 3053, 3175, 3176, 3176, 3176, 3182, 3182, 3182, 3182], "frequencies_at_zone_boundary_cm-1": {"q = (1/2, 0, 0)": [14, 24, 25, 27, 34, 36, 39, 46, 47, 49, 57, 62, 64, 67, 73, 76, 76, 84, 87, 89, 90, 95, 96, 97, 99, 106, 112, 118, 124, 132, 132, 137, 139, 142, 153, 156, 157, 161, 167, 170, 172, 175, 193, 209, 210, 212, 213, 220, 233, 234, 235, 244, 305, 310, 314, 318, 332, 337, 343, 348, 540, 540, 540, 540, 855, 857, 857, 859, 863, 864, 864, 866, 1239, 1242, 1242, 1244, 1413, 1415, 1415, 1417, 1420, 1423, 1426, 1427, 3052, 3052, 3052, 3053, 3175, 3175, 3176, 3176, 3182, 3182, 3182, 3182], "q = (0, 1/2, 0)": [18, 18, 33, 33, 36, 36, 38, 38, 47, 47, 53, 53, 63, 63, 65, 65, 72, 72, 82, 82, 92, 92, 95, 95, 121, 121, 128, 128, 138, 138, 141, 141, 148, 148, 150, 150, 161, 161, 168, 168, 174, 174, 182, 182, 210, 210, 211, 211, 234, 234, 237, 237, 312, 312, 326, 326, 335, 335, 337, 337, 540, 540, 540, 540, 857, 857, 860, 860, 863, 863, 865, 865, 1241, 1241, 1243, 1243, 1414, 1414, 1415, 1415, 1419, 1419, 1427, 1427, 3052, 3052, 3053, 3053, 3175, 3175, 3176, 3176, 3182, 3182, 3182, 3182], "q = (0, 1/2, 1/2)": [20, 20, 34, 34, 36, 36, 42, 42, 50, 50, 55, 55, 59, 59, 61, 61, 77, 77, 79, 79, 91, 91, 94, 94, 124, 124, 126, 126, 140, 140, 140, 140, 148, 148, 149, 149, 166, 166, 166, 166, 177, 177, 178, 178, 210, 210, 211, 211, 235, 235, 236, 236, 312, 312, 324, 324, 334, 334, 337, 337, 540, 540, 540, 540, 857, 857, 859, 859, 863, 863, 865, 865, 1241, 1241, 1244, 1244, 1414, 1414, 1414, 1414, 1420, 1420, 1427, 1427, 3052, 3052, 3053, 3053, 3175, 3175, 3176, 3176, 3182, 3182, 3182, 3182], "q = (1/2, 1/2, 1/2)": [21, 21, 24, 24, 40, 40, 43, 43, 50, 50, 53, 53, 61, 61, 63, 63, 76, 76, 77, 77, 91, 91, 93, 93, 124, 124, 125, 125, 136, 136, 138, 138, 147, 147, 149, 149, 162, 162, 166, 166, 173, 173, 177, 177, 209, 209, 212, 212, 235, 235, 236, 236, 314, 314, 316, 316, 333, 333, 345, 345, 540, 540, 540, 540, 858, 858, 859, 859, 864, 864, 864, 864, 1242, 1242, 1243, 1243, 1414, 1414, 1415, 1415, 1420, 1420, 1427, 1427, 3052, 3052, 3053, 3053, 3175, 3175, 3176, 3176, 3182, 3182, 3182, 3182], "q = (0, 0, 1/2)": [22, 22, 27, 27, 38, 38, 43, 43, 50, 50, 57, 57, 68, 68, 73, 73, 76, 76, 86, 86, 92, 92, 95, 95, 102, 102, 116, 116, 127, 127, 134, 134, 140, 140, 155, 155, 158, 158, 170, 170, 177, 177, 189, 189, 211, 211, 212, 212, 234, 234, 236, 236, 306, 306, 322, 322, 327, 327, 345, 345, 540, 540, 540, 540, 856, 856, 858, 858, 863, 863, 864, 864, 1241, 1241, 1243, 1243, 1414, 1414, 1416, 1416, 1420, 1420, 1426, 1426, 3052, 3052, 3053, 3053, 3175, 3175, 3176, 3176, 3182, 3182, 3182, 3182], "q = (1/2, 0, 1/2)": [22, 22, 29, 29, 37, 37, 40, 40, 50, 50, 59, 59, 67, 67, 70, 70, 81, 81, 87, 87, 89, 89, 96, 96, 105, 105, 116, 116, 129, 129, 136, 136, 138, 138, 156, 156, 159, 159, 172, 172, 172, 172, 206, 206, 211, 211, 213, 213, 233, 233, 239, 239, 308, 308, 316, 316, 338, 338, 344, 344, 540, 540, 540, 540, 855, 855, 858, 858, 864, 864, 865, 865, 1241, 1241, 1243, 1243, 1414, 1414, 1416, 1416, 1420, 1420, 1427, 1427, 3052, 3052, 3053, 3053, 3175, 3175, 3176, 3176, 3182, 3182, 3182, 3182], "q = (1/2, 1/2, 0)": [25, 25, 35, 35, 37, 37, 45, 45, 48, 48, 53, 53, 57, 57, 60, 60, 70, 70, 79, 79, 91, 91, 97, 97, 122, 122, 130, 130, 136, 136, 141, 141, 145, 145, 149, 149, 163, 163, 168, 168, 170, 170, 177, 177, 209, 209, 212, 212, 233, 233, 238, 238, 311, 311, 318, 318, 333, 333, 345, 345, 540, 540, 540, 540, 857, 857, 858, 858, 864, 864, 864, 864, 1241, 1241, 1244, 1244, 1414, 1414, 1415, 1415, 1420, 1420, 1426, 1426, 3052, 3052, 3053, 3053, 3175, 3175, 3176, 3176, 3182, 3182, 3182, 3182]}, "dispersion_cm-1": {"(ζ, 0, 0)": {"ζ = 0": [0, 0, 0, 28, 36, 39, 40, 41, 42, 61, 61, 61, 68, 69, 71, 76, 76, "…", 3175, 3176, 3176, 3182, 3182, 3182, 3182], "ζ = 1/4*": [11, 13, 25, 28, 31, 37, 38, 42, 44, 58, 58, 64, 66, 67, 72, "…", 3176, 3182, 3182, 3182, 3182], "ζ = 1/2": [14, 24, 25, 27, 34, 36, 39, 46, 47, 49, 57, 62, 64, 67, 73, "…", 3176, 3176, 3182, 3182, 3182, 3182]}, "(0, ζ, 0)": {"ζ = 0": [0, 0, 0, 28, 36, 39, 40, 41, 42, 61, 61, 61, 68, 69, 70, 76, 76, "…", 3176, 3176, 3182, 3182, 3182, 3182], "ζ = 1/4*": [11, 12, 22, 25, 35, 38, 40, 40, 47, 51, 56, 59, 60, 67, 68, "…", 3176, 3176, 3182, 3182, 3182, 3182], "ζ = 1/2": [18, 18, 33, 33, 36, 36, 38, 38, 47, 47, 53, 53, 63, 63, 65, 65, 72, 72, 82, 82, 92, 92, 95, 95, 121, 121, 128, 128, 138, 138, "…", 3053, 3053, 3053, 3053, 3175, 3175, 3176, 3176, 3182, 3182, 3182, 3182]}, "(0, 0, ζ)": {"ζ = 0": [0, 0, 0, 28, 36, 39, 40, 41, 42, 61, 61, 61, 68, 69, 71, 76, 76, "…", 3176, 3176, 3182, 3182, 3182, 3182], "ζ = 1/4*": [13, 14, 22, 31, 31, 37, 41, 43, 47, 55, 60, 61, 67, 69, 71, 75, "…", 3176, 3182, 3182, 3182, 3182], "ζ = 1/2": [22, 22, 27, 27, 38, 38, 43, 43, 50, 50, 57, 57, 68, 68, 73, 73, 76, 76, 86, 86, 92, 92, 95, 95, 102, 102, 116, 116, 127, 127, "…", 3053, 3053, 3175, 3175, 3176, 3176, 3182, 3182, 3182, 3182]}}, "density_of_states": {"bin_width_cm-1": 200, "percent_of_modes": [45, 17, 4, 0, 8, 0, 4, 8, 0, 0, 0, 0, 0, 0, 0, 12], "percent_imaginary": 0.5}, "mean_frequency_cm-1": null, "zero_point_energy_meV_per_atom": null, "vibrational_entropy_J_per_K_mol_atoms": null, "isochoric_heat_capacity_J_per_K_mol_atoms": null}, "ground_state": {"method": "r²SCAN+rVV10", "program": "our DFT code", "energy_above_hull_meV_per_atom": 8, "magnetic_order": "none"}, "notes_on_the_results": {"notes": ["It isn't settled whether any mode is imaginary. Although no mode is imaginary at the wavevectors that were calculated, the interpolation makes 0.5% of the modes between them imaginary, down to 23i cm⁻¹. Calculated directly at q = (1/4, 1/4, 1/4), where it gave 23i, the lowest mode is 14 cm⁻¹. At its other dips, calculated directly, the lowest mode is 20 cm⁻¹ at q = (1/3, 1/3, −1/6). The interpolation dips at q = (1/6, 1/6, −1/3) too, where there is no direct result.", "The optical frequencies at Γ are without the shift of the longitudinal modes, which takes none above the highest.", "The zone's boundary is listed only where a wave doubles the cell. The softest mode there has 50% of its kinetic energy on Te and 45% on Cl, and moves the atoms mostly along b. Cl moves furthest.", "The sums over the modes don't count as values, since they need every mode to be real, which is in doubt. With every imaginary mode, which is 0.5% of all, taken as a real one of the same size, the sums over the zone give a mean frequency of 748 cm⁻¹, a zero-point energy of 139.1 meV per atom, and at 298 K an entropy of 25.8 and a heat capacity of 16.1 J/(K·mol of atoms). The lowest gap in the spectrum runs from 221 to 233 cm⁻¹.", "The dispersion's lines are in the reciprocal axes of the conventional cell, and run from Γ up to the wave that doubles the primitive cell. A point with * is interpolated, which is least sure for the lowest branches, and can make a real mode imaginary. At ζ = 0 the longitudinal modes have their shift for that direction. Here the interpolation may well make the lowest modes too soft. Only the lowest and the highest modes are listed, and … stands for the rest."]}, "run_times": {"this_property": ["Our DFT code, r²SCAN+rVV10 single point, 317 runs: from 12 s (32 atoms, 32 k-points) to 1.8 min (192 atoms, 6 k-points) on 16 vCPUs (AMD EPYC), summing to 3.8 h.", "Our DFT code, r²SCAN DFPT permittivity and Born charges with their ground state (32 atoms, 24 k-points, further k-points of its own for the field's response): 21 s on 16 vCPUs (AMD EPYC).", "phonopy, phonon spectrum and thermal properties from given force constants (32 atoms): 23 s on 4 vCPUs (Intel Xeon).", "phonopy, phonon density of states from given force constants (32 atoms): 4 s on 4 vCPUs (Intel Xeon).", "phonopy, phonon dispersion from given force constants (32 atoms): 2 s on 4 vCPUs (Intel Xeon).", "Together these used 61 vCPU-hours."]}}